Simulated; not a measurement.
{"material": "amorphous Sb₁₆Te₈₄", "nominal_atomic_percent": {"Sb": 16.0, "Te": 84.0}, "how_its_cells_were_made": "A learned potential (a NEP) cooled 6 melts of about 100 atoms (starting temperature 1200 K) at 0.7 to 2.1 K/ps, under 0.3 GPa, and another, PET-MAD, annealed them. VASP, in r²SCAN+rVV10 without spin, then relaxed each glass's atoms and volume at 0 K. The melts were cooled under a load, which was chosen to bring six trial glasses near their measured densities. So fast a quench leaves more disorder than a real glass has, and the composition may really crystallise or unmix.", "remarks": ["Some of these results are doubtful; see the notes after them."], "cell": "Number 3 of 5. One cell's values scatter about the glass's.", "atoms_in_the_cell": {"Sb": 16, "Te": 84}, "structure": {"method": "A learned potential's quench, last relaxed in r²SCAN+rVV10 by our DFT code.", "cubic_cell_side_angstrom": 15.275, "positions_angstrom": {"Sb": [[8.45, 0.17, 1.22], [2.1, 4.89, 1.12], [8.04, 4.85, 2.76], [9.56, 8.84, 0.08], [10.3, 0.44, 9.55], [4.66, 2.78, 10.59], [6.62, 13.51, 10.39], [14.88, 5.56, 12.98], [14.42, 8.49, 7.11], [11.56, 0.07, 5.12], [14.5, 2.81, 3.77], [11.93, 7.78, 3.45], [6.12, 3.35, 15.1], [10.74, 5.13, 8.35], [14.05, 10.84, 11.04], [5.21, 8.47, 2.83]], "Te": [[8.6, 5.74, 10.94], [0.16, 7.01, 10.46], [2.78, 11.03, 10.09], [2.0, 14.4, 5.83], [14.41, 4.15, 0.85], [3.78, 12.58, 0.96], [2.24, 1.37, 7.44], [11.3, 6.39, 14.8], [4.52, 4.65, 8.47], [5.87, 11.49, 12.26], [9.97, 12.14, 2.88], [4.94, 2.58, 6.33], [10.73, 4.18, 3.77], [7.03, 13.58, 14.85], [5.44, 0.34, 13.33], [3.28, 1.08, 2.31], [9.13, 1.5, 13.33], [13.18, 14.47, 1.32], [0.47, 12.91, 10.23], [6.29, 1.87, 2.27], [4.84, 6.78, 5.27], [3.65, 13.61, 12.56], [6.05, 10.07, 7.85], [1.92, 12.23, 3.11], [2.32, 7.92, 2.67], [12.86, 5.77, 6.55], [0.43, 1.28, 14.55], [6.83, 7.79, 14.01], [0.51, 0.48, 2.7], [4.34, 12.86, 8.46], [4.76, 11.01, 4.12], [1.57, 8.86, 0.23], [4.58, 6.94, 10.48], [11.85, 2.03, 13.73], [1.57, 12.53, 14.48], [11.89, 9.83, 1.51], [4.39, 14.75, 4.45], [7.36, 7.39, 8.96], [10.41, 9.84, 6.2], [8.55, 11.74, 9.29], [9.14, 7.35, 6.6], [7.6, 11.04, 1.19], [1.95, 3.74, 4.56], [6.7, 0.57, 7.27], [12.84, 12.82, 4.75], [1.0, 9.26, 11.92], [9.33, 14.34, 11.86], [0.95, 10.91, 6.56], [5.57, 4.98, 12.17], [2.26, 6.43, 13.97], [3.79, 8.54, 7.15], [5.22, 9.9, 15.21], [1.84, 3.52, 10.91], [3.09, 15.14, 9.67], [14.48, 13.0, 7.06], [0.35, 1.37, 11.7], [11.84, 1.42, 2.5], [14.25, 6.32, 2.69], [11.76, 4.6, 12.18], [13.58, 1.54, 6.35], [14.87, 4.6, 8.12], [14.17, 9.3, 4.48], [7.01, 11.54, 5.55], [5.13, 5.6, 1.2], [9.58, 13.73, 7.6], [8.44, 7.67, 2.72], [10.79, 13.32, 0.46], [7.3, 4.65, 5.88], [12.85, 13.91, 10.38], [13.6, 11.64, 13.69], [10.36, 10.53, 13.05], [8.0, 2.26, 9.08], [8.78, 4.24, 15.17], [2.83, 2.66, 14.71], [12.45, 3.21, 9.73], [15.24, 11.37, 1.4], [1.34, 5.86, 6.24], [11.1, 7.07, 10.56], [8.02, 9.49, 11.95], [12.19, 9.89, 8.25], [8.18, 14.19, 3.76], [12.93, 14.44, 13.14], [9.62, 3.03, 6.09], [13.64, 7.79, 14.24]]}}, "density": {"method": "The volume that VASP's r²SCAN+rVV10 gave after the learned potential's quench.", "known_error": "It was about 4% under the measured density in 32 chalcogenide glasses and films.", "g_per_cm3": 5.9}, "thermal_conductivity": {"method": "Calculated by the harmonic theory of Allen and Feldman, in r²SCAN+rVV10 without spin, by our plane-wave PAW DFT code. That relaxed the cell's atoms again at its volume, to 0.003 eV/Å, and found its force constants by perturbation theory, at 300 eV and Γ. They were interpolated to 4×4×4 wavevectors. The long-ranged forces of the Born charges are left out in this cell, where the filled and empty levels at that k-point, which may be a defect's, lie within 0.5 eV, and the levels there are smeared by 0.05 eV. A mode's diffusivity sums its couplings to the others by the heat flux, and we gave that sum's delta function a Gaussian's standard deviation of 0.25 meV, which is four spacings of the lower half of the modes. The modes have Bose–Einstein statistics, and the structure is frozen at every temperature. Anharmonicity, the long free paths of sound waves, any electrons' heat and a film's interfaces are left out.", "known_error": "It usually reads low, and it failed its check on changes. For about 35 chalcogenide glasses and films at room temperature, it gave a median of about 0.75 of the measured value, and 0.6 to 1.15 for eight in ten. Most bulk selenides read about 0.7, as did Ge₂Sb₂Te₅, the best-measured film, while one laboratory's films and two Te-rich glasses mostly read high. It followed the changes among bulk Ge–Ga–Se glasses, but among like tellurides it did worse than assuming none. Other temperatures are unchecked, and many such glasses soften or crystallise below 600 K.", "cautions": ["Some of these results are doubtful; see the notes after them."], "at_300_k_w_per_m_k": 0.157, "along_x_y_and_z_at_300_k_w_per_m_k": [0.18, 0.153, 0.136], "by_temperature_w_per_m_k": {"100 K": 0.148, "150 K": 0.153, "200 K": 0.155, "250 K": 0.156, "300 K": 0.157, "400 K": 0.157, "500 K": 0.157, "600 K": 0.157}, "notes_on_the_results": {"cautions": ["In this cell, some interpolated modes away from Γ are imaginary, and are left out."]}}, "notes_on_the_results": {"remarks": ["2 of the 6 melts showed Bragg peaks at first, and ended amorphous only when cooled again, faster.", "1 of the 6 melts ended with crystallites or stacked layers, and is left out."]}, "run_times": ["r²SCAN+rVV10 relaxation, perturbation theory and Allen–Feldman sums in our DFT code (100 atoms): 3,247 s on 16 vCPUs (AMD EPYC)."]}